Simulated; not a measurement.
{"formula": "PbS", "space_group": "Pm-3m", "property": "surface energy and work function", "of": {"face": "(1 0 0)", "termination": "half a plane of Pb, with S at 1.82 Å beneath it as cut"}, "method": {"name": "r²SCAN on a slab", "program": "dft"}, "notes": ["The cut leaves half of one plane on each side, and a face that ends in a whole plane can have very different values.", "The cut breaks 30.2 Pb–S (3.15 Å) bonds per nm², besides 15.1 Pb–Pb (3.64 Å) contacts, for the two new faces together.", "The slab is bare and stoichiometric. A learned potential (PET-OMat) chose its cut and starting positions, from which r²SCAN relaxed it, with its middle held.", "The values leave out spin–orbit coupling."], "caution": "Some of these results are doubtful; see the notes after them.", "structure": {"cell": {"a": 3.637}, "sites": [["Pb", "1a", 0, 0, 0], ["S", "1b", 0.5, 0.5, 0.5]], "relaxed_in": "r²SCAN", "starting_structure": "a calculated one from the Materials Project", "slab": {"atoms": 16, "thickness_A": 14.5, "surface_cell": {"a": 3.64, "b": 7.27, "gamma": 90.0}}}, "values": {"surface_energy_J_per_m2": null, "work_function_eV": null}, "ground_state": {"method": "r²SCAN", "program": "dft", "energy_above_hull_meV_per_atom": 265, "magnetic_order": "none"}, "notes_on_the_results": {"notes": ["More than 3.5 Å below the face, neighbouring atoms move 0.8 Å against each other as the slab relaxes, so it may no longer be a piece of this crystal. So its figures are unreliable, and none is given as a value.", "The remaining notes are on the crystal's structure and ground state.", "The crystal lies 265 meV per atom above another structure of this formula, a measured one (COD 9013402) in space group Fm-3m.", "Spin–orbit coupling takes the ground state's density of states at the Fermi level from 0.18 to 0.35 per eV per atom."], "on_the_method": {"known_error": "None applies, since it gives no value."}}, "run_times": {"this_property": ["The learned potential PET-OMat, first guess at the structure, which DFT may not use (2 atoms): 9 s on 4 vCPUs (AMD EPYC).", "The learned potential PET-OMat, screening and relaxations of candidate slabs, 3 runs (at most 112 atoms): from 28 s (1 face) to 2.4 min (7 faces) on 16 vCPUs (AMD EPYC), summing to 3.8 min.", "r²SCAN relaxation in a fixed cell, 3 runs (cell with vacuum): from 28 s (16 atoms, 50 k-points, 6 steps) to 2.9 min (52 atoms, 20 k-points, 12 steps) on 16 vCPUs, summing to 4.6 min.", "r²SCAN single point, 3 runs (cell with vacuum): from 20 s (16 atoms, 120 k-points) to 85 s (52 atoms, 42 k-points) on 16 vCPUs, summing to 2.3 min.", "r²SCAN single point, 3 runs: from 21 s (2 atoms, 4,356 k-points) to 78 s (4 atoms, 2,268 k-points) on 4 vCPUs (Intel Xeon), summing to 2.4 min.", "r²SCAN single point with band energies (20 atoms, 99 k-points, bands at 22 k-points, cell with vacuum): 14 s on 16 vCPUs (AMD EPYC).", "Together these used 3.1 vCPU-hours.", "These runs were for 3 cuts of its faces together."]}}